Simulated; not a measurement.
{"formula": "MnSb2Se4", "space_group": "C2/m", "property": "relaxed structure and formation energy", "method": {"name": "r²SCAN+rVV10", "program": "dft", "known_error": "On layered crystals in our tests, it missed measured formation enthalpies by 0.08 eV per atom and volumes by 1.9% on average. Its competing phases and elements may have used any of our builds. Put on one zero, their energies agreed within 0.13 meV per atom in nine of ten, but about one magnetic run in fifty ended in another state."}, "notes": ["A learned potential took the relaxation's first steps, and DFT finished it. No distortion of lower symmetry was looked for, except any that an order of spins or orbitals brings, so the crystal may be unstable against one.", "The values with spin–orbit coupling rest on a further run, with no atom moved and the spins started along c. All the others leave it out.", "The hull is built from a list of measured and predicted phases of these elements, in the same method. Most of those were relaxed by a learned potential and then loosely by DFT, which in a few left the potential's cell as it was.", "In our tests the cohesive energies of 22 transition metals missed by 0.4 eV per atom on average, and a compound carries its elements' errors in proportion.", "A label such as Mn1 counts that element's sites, in the structure's order.", "The relaxed crystal is itself among the listed phases, one from the Materials Project.", "A non-collinear magnetic order, of which none was calculated, may be lower.", "Its gap is called direct or indirect in the zone of the magnetic cell, which is twice as large as the crystal's primitive cell and folds its bands.", "Without a U, the gap in r²SCAN+rVV10 of a compound with moments on an open d shell can be several times too narrow.", "r²SCAN+rVV10 can choose the wrong magnetic order, or give one to a crystal that really has none."], "values": {"formation_energy_eV_per_atom": -0.474, "energy_above_hull_meV_per_atom": 0, "cohesive_energy_eV_per_atom": 3.31, "band_gap_eV": 0.95, "gap_is_direct": false, "least_direct_gap_eV": 1.08, "density_g_per_cm3": 5.58, "volume_Å3_per_atom": 26.13, "magnetic_order": "antiferromagnetic", "kind_of_order_is_decided_in_this_method": true, "net_moment_μB_per_formula_unit": 0.0, "formation_energy_with_spin_orbit_eV_per_atom": -0.467, "band_gap_with_spin_orbit_eV": 0.89, "dimensions_of_bonding": 2, "is_polar": false, "nearest_neighbours_Å": {"Mn–Se": 2.6, "Sb–Se": 2.62}, "neighbours": {"Mn1 and Mn2": "6 Se at 2.60 to 2.75 Å [MnSe₆ octahedron, angles 86 to 94°]", "Sb1": "6 Se (3 at 2.65 to 2.72 and 3 at 3.10 to 3.23 Å)", "Sb2": "5 Se (1 at 2.62, 2 at 2.73 and 2 at 3.10 Å) [2 more Se at 3.66 Å]", "Se1": "1 Mn at 2.60 Å and 3 Sb (2 at 2.73 and 1 at 3.23 Å)", "Se2": "1 Mn at 2.68 Å and 2 Sb at 2.72 Å", "Se3 and Se4": "3 Sb (1 at 2.62 to 2.65 and 2 at 3.10 Å) and 2 Mn at 2.71 to 2.75 Å"}, "shortest_distances_of_other_pairs_Å": {"Mn–Sb": 3.8, "Mn–Mn": 3.97, "Sb–Sb": 3.97}, "lowest_mixture_of_other_formulas": [{"formula": "Sb2Se3", "space_group": "Pnma", "share_of_atoms": 0.714, "formation_energy_eV_per_atom": -0.289, "structure_is_from": "the Materials Project"}, {"formula": "MnSe", "space_group": "P6_3/mmc", "share_of_atoms": 0.286, "formation_energy_eV_per_atom": -0.93, "structure_is_from": "the Materials Project"}], "energy_above_that_mixture_meV_per_atom": -2}, "measured": ["Measured: band gap 0.31 eV (powder, infrared diffuse reflectance)."], "structure": {"cell": {"a": 13.204, "b": 3.967, "c": 15.419, "beta": 115.08}, "sites": [["Mn", "2a", 0, 0, 0], ["Mn", "2c", 0, 0, 0.5], ["Sb", "4i", 0.2314, 0, 0.3757], ["Sb", "4i", 0.3565, 0, 0.132], ["Se", "4i", 0.0124, 0, 0.1731], ["Se", "4i", 0.1653, 0, 0.6775], ["Se", "4i", 0.3419, 0, 0.9571], ["Se", "4i", 0.3952, 0, 0.5505]], "relaxed_in": "r²SCAN+rVV10", "before_relaxation": {"source": "a calculated one from the Materials Project", "space_group": "C2/m", "cell": {"a": 13.308, "b": 3.978, "c": 15.887, "beta": 114.68}, "sites": [["Mn", "2a", 0, 0, 0], ["Mn", "2c", 0, 0, 0.5], ["Sb", "4i", 0.2336, 0, 0.3771], ["Sb", "4i", 0.3577, 0, 0.1279], ["Se", "4i", 0.0111, 0, 0.1701], ["Se", "4i", 0.1635, 0, 0.6737], ["Se", "4i", 0.3434, 0, 0.9589], ["Se", "4i", 0.3919, 0, 0.5458]]}}, "notes_on_the_results": {"notes": ["Through its 6 Se, Mn1 shares edges with 2 Mn and 6 Sb, and corners with 6 Sb. Through its 6 Se, Mn2 shares edges with 2 Mn and 6 Sb, and corners with 4 Sb. Through its 6 Se, Sb1 shares edges with 3 Mn and 4 Sb, and corners with 3 Mn and 2 Sb (Sb–Se–Sb 120°). Through its 5 Se, Sb2 shares edges with 3 Mn and 4 Sb, and corners with 2 Mn and 2 Sb (Sb–Se–Sb 120°).", "The strongest bonds, judged by their lengths, form layers, and the shortest contact between those is Sb–Se at 3.23 Å.", "The formation energy is relative to antiferromagnetic δ-Mn (lower in r²SCAN+rVV10 than its usual form), rhombohedral Sb and trigonal Se.", "Another structure of this formula, one built by analogy with a form of MnSb₂S₄, in space group Pnma, lies 9 meV per atom above the crystal."]}, "run_times": {"relaxation_and_ground_state": ["The learned potential PET-OMat, first guess at the structure, which DFT may not use (14 atoms): 7 s on 4 vCPUs (AMD EPYC).", "r²SCAN+rVV10 single point (14 atoms, 36 k-points, spin-polarised): 18 s on 4 vCPUs (Intel Xeon 6975P-C).", "r²SCAN+rVV10 single point, 16 runs (spin-polarised): from 10 s (14 atoms, 80 k-points, light settings) to 49 s (56 atoms, 24 k-points, light settings) on 16 vCPUs (AMD EPYC), summing to 6.0 min.", "r²SCAN+rVV10 relaxation, 2 runs (spin-polarised): 33 s (14 atoms, 64 k-points, 8 steps) and 46 s (28 atoms, 60 k-points, 6 steps) on 16 vCPUs (AMD EPYC).", "r²SCAN+rVV10 relaxation (14 atoms, 120 k-points, spin-polarised, 2 steps): 3 s on one H100 GPU.", "r²SCAN+rVV10 single point with band energies, 4 runs (28 atoms, spin-polarised): from 33 s (60 k-points, bands at 15 k-points) to 72 s (60 k-points, bands at 57 k-points) on 16 vCPUs (AMD EPYC), summing to 3.6 min.", "r²SCAN+rVV10+SOC single point with band energies (28 atoms, 15 k-points, bands at 13 k-points): 12 min on 16 vCPUs (AMD EPYC).", "Together these used 6.1 vCPU-hours and 3 s of an H100."]}}